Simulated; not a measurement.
{"title": "HF breaking the Si–O back bond of (*O)₂SiCl₂, on amorphous SiO₂ with 4.1 OH per nm² (after 1 HCl), at site 1", "sort": "cleavage of a back bond", "process": "chemical etching, by neutral molecules or atoms in a vacuum, with no ions, light or solvent", "equation": "(*O)₂SiCl₂ + HF(g) → (*O)SiCl₂F + *OH", "notation": "A star marks an atom that is bound to the rest of the solid, a dot a dangling bond, and (g) one molecule or atom in the gas.", "surface": "amorphous SiO₂ with 4.1 OH per nm². On the reacting Si atom, Cl took the place of OH. The surface had already been through (*O)₃SiCl + HCl(g) → (*O)₂SiCl₂ + *OH. Each earlier step gave the lowest such product that a search found, whatever its barrier. The values are those of this slab's site 1 alone, and a glass's other sites can differ widely, even with the same formula.", "molecules": ["HF, hydrogen fluoride"], "series": [{"series": "A molecule breaks one of a surface atom's bonds (the proton's relay: none; the surface: amorphous SiO₂ with 4.1 OH per nm²; the site: 1; the bond: to *O (a back bond); the atom's end groups: Cl₂; the atom's bonds to the solid: 2; the earlier steps: 1 × HCl)", "what_changes": "the etchant", "here": "HF"}, {"series": "A molecule breaks one of a surface atom's bonds (the etchant: HF; the proton's relay: none; the atom's end groups: Cl₂; the atom's bonds to the solid: 2; the earlier steps: 1 × HCl; the kind of bond: one to the solid)", "what_changes": "the surface and its site", "here": "amorphous SiO₂ with 4.1 OH per nm²; site 1; (*O)₂SiCl₂; bond to *O (a back bond)"}, {"series": "A molecule breaks one of a surface atom's bonds (the etchant: HF; the proton's relay: none; the surface: amorphous SiO₂ with 4.1 OH per nm²; the site: 1; the atom's end groups at first: Cl; the kind of bond: one to the solid; the earlier steps' gas: HCl)", "what_changes": "the number of earlier steps on that atom", "here": "1, (*O)₂SiCl₂, bond to *O (a back bond)"}], "method": {"slab": "The slab was cut from a glass that the learned potential PET-MAD-S 1.6 quenched from the melt, and that r²SCAN+rVV10 relaxed to zero stress. Its lower part is held, and the cut bonds there are capped with H or OH. That potential chose which silanols to condense, and annealed the top, and r²SCAN+rVV10 then chose among several forms. For this record DFT relaxed all but the 34 held atoms of the slab's 102 (Si₂₉H₁₂O₅₉Cl₂), in a periodic cell of 12.05 by 12.04 Å at 91° (1.45 nm²) that is 27.5 Å high. The cell's sides and the held atoms' places were set beforehand, with our DFT code, another plane-wave PAW code.", "dft": "Plane-wave PAW DFT in VASP 6.6.1, with a cutoff of 500 eV, the Γ point alone, Gaussian smearing of 0.01 eV and a dipole correction. Each gas is one molecule in a box, at the same cutoff. The PAW datasets are VASP's Cl_h, F_GW_new, H_GW, O_GW_new and Si, whose projectors are applied in real space on slabs. Structures were converged on r²SCAN+rVV10's own forces, to 0.03 eV/Å unless a doubt says otherwise, by our optimiser, in which a learned potential only chooses the next point. Each energy is then a single point from a fresh start, with its total moment held at a whole number. Where a closed shell on a slab had orbitals that polarise easily, or a narrow gap, a start with opposed moments was tried too, and a triplet if that won, if the gap was narrow or, in r²SCAN+rVV10, if one atom had filled and empty levels close together. A molecule with a small gap was tried at other total moments. Other methods began from r²SCAN+rVV10's moments, and on a slab kept an open shell's total. The lowest state is given, and that search can miss a lower one. The values in HSE06-D3(BJ), rev-vdW-DF2 and RPBE are such single points on r²SCAN+rVV10's structures, and not those methods' own minima or saddles. RPBE has no dispersion term, so can put a state that dispersion binds, as it does a large adsorbed molecule, far too high. Short launches in RPBE start each run, seed its spins, and print the charges of r²SCAN+rVV10's orbitals, which they then hold still. Their energies and forces, of which VASP can warn, aren't used. HSE06's exact exchange is on VASP's coarser grid (PRECFOCK = Fast), which by an estimate puts about 1% of such cases off by 0.02 to 0.05 eV, or over 10% of a small value.", "search": "Paths were searched with the potential PET-MAD (PET-MAD-S 1.6, learned from r²SCAN without spin), with D3(BJ) added. From 2 choices of reacting atoms it relaxed 200 poses with the bonds half made, tried to climb from 30 of them to saddles, and drove the bonds from 16 other starts, and found 27 paths, repeats included. 5 of the lowest paths were then tried in DFT. The record gives one that runs downhill from the gas if there is one, and otherwise the lowest, preferring those without side reactions. Each saddle has a negative curvature in DFT, and was followed down on both sides. A lower path, or another reaction altogether, may exist. Any barrier between the gas and the path's start wasn't searched for in DFT. Beside those counts, a second search from 35 new starts, with another learned potential, offered DFT one further path. The lowest product was also sought by a second search, from new starts.", "clusters": "A value “on a cluster” is the slab's in HSE06-D3(BJ), plus the named method's less HSE06-D3(BJ)'s on H5Cl2FO2Si2, which is cut from each structure around the reacting atoms, with H on its 4 cut bonds. A gas is its own cluster. Those runs are PySCF's, all-electron and scalar-relativistic (X2C), with density fitting and no counterpoise correction. The functionals are in x2c-TZVPPall with added diffuse functions, and the VV10 and rVV10 terms are evaluated on densities that were converged without them. CCSD(T) is on restricted Hartree–Fock orbitals in x2c-TZVPPall, with a frozen core, and without the empty natural orbitals that MP2 and HSE06 hardly fill. MP2 adds those orbitals and the step to x2c-QZVPPall with diffuse functions, without extrapolating. Whatever the cluster leaves out, such as most of a molecule's binding by dispersion, stays the hybrid's. As a test of the cut, the change from r²SCAN+rVV10 to HSE06-D3(BJ) in the barrier differs by 0.03 eV between cluster and slab, or 2% of that value. In six steps of deposition, ωB97M-V's values on a cluster lay a mean 0.07 eV (6%) from its values on the whole slab in our DFT code, mostly binding more, and 0.19 eV (25%) for one adsorption.", "zero_point_terms": "They are harmonic, from the vibrations of 8 atoms at and around the reacting bonds, with all the others held. DFT's are from central differences of 0.03 Å, which soften the turning of an X–H, so that a free H₂'s or HF's reads up to about 200i cm⁻¹. "}, "known_errors": ["Where 17 saddles from the same search were set against experiments, mostly for small molecules on silicon and metals, r²SCAN+rVV10's energy from the gas was off by 0.38 eV on average (70% of their mean size), and too low in 16. Against seven measured activation energies of eliminations from silanes, halodisilanes and germanes in the gas, r²SCAN+rVV10 with zero-point terms was off by 0.18 eV on average (8%), and missed our mark on the changes between like reactions (0.28 eV off, or about 100% of their mean size). On those molecules ωB97M-V (7%) and CCSD(T) (5%) met our marks. The highest step of one atom's removal didn't predict the measured activation energies of eight whole etches of Si and SiO₂, and missed our mark. Three of those, all by halogens or their atoms, had a stage for which no path to a stable product was found, and the other five were off by 0.8 eV on average (about 80%). These checks, and any counts of repeated searches, are from calculations in our DFT code, another code. The quickest 26 of 28 steps that were searched afresh in both codes had the same sort of outcome, though in one a search found only a part of the path. Their r²SCAN+rVV10 barriers and other energies differed by a mean 0.018 eV (under 2%), and by at most 0.05 eV but for two reaction energies (0.13 and 0.28 eV), whose searches probably found different products. The other 2 weren't compared.", "In a random 44 steps with a whole barrier, a harder search from another seed moved that by a mean 0.04 eV (3%), and lowered no highest saddle by over 0.05 eV, but in two it found only a barrier 0.3 or 0.5 eV (5 or 48%) higher. Of eight with a partial or stray path, it lowered one by 1.05 eV (75% of those barriers' mean). Of 11 with no barrier, it gave a saddle in one. ", "Energies are electronic ones, extrapolated to no smearing, with no zero-point, thermal or entropy terms and no spin–orbit coupling. They hold for this slab and coverage, and the slab's size wasn't varied for this case.", "A surface that earlier steps prepared may not be in its lowest form. "], "doubts": ["This is one patch of 1.5 nm² of one glass, whose sites differ from each other and from other patches'. It has strained small rings, and hollows about 5 Å deep."], "reacting_bonds": {"mechanism_searched": "The reacting Si atom gains F, and the O atom from which it parts gains H.", "site_and_mechanism": "directly", "bonds_to_form": ["Si74–F103", "O77–H104"], "bonds_to_break": ["F103–H104", "Si74–O77"]}, "outcome": "One saddle was found on the path.", "values": [{"quantity": "barrier", "definition": "The energy of the saddle less that of the adsorbed complex. The path itself starts 0.33 eV above the latter, and no barrier between those two was calculated.", "eV": {"r²SCAN+rVV10": 1.43, "CCSD(T) on a cluster": 1.66, "HSE06-D3(BJ)": 1.52, "rev-vdW-DF2": 1.34, "RPBE": 1.52, "ωB97M-V on a cluster": 1.53}, "agreement": "The slab's 3 methods with dispersion span 0.18 eV, or 13% of r²SCAN+rVV10's value.", "zero_point_term_to_add_eV": {"r²SCAN+rVV10": -0.08}}, {"quantity": "saddle's energy from the gas", "definition": "The energy of the saddle less that of the reactants apart. It's negative where the saddle lies below the gas's level.", "eV": {"r²SCAN+rVV10": 0.73, "CCSD(T) on a cluster": 1.04, "HSE06-D3(BJ)": 0.9, "rev-vdW-DF2": 0.7, "RPBE": 1.23, "ωB97M-V on a cluster": 0.9}, "agreement": "The slab's 3 methods with dispersion agree on the sign, and span 0.20 eV, or 27% of r²SCAN+rVV10's value. RPBE, without dispersion, has the same sign as r²SCAN+rVV10.", "zero_point_term_to_add_eV": {"r²SCAN+rVV10": 0.0}}, {"quantity": "reverse barrier", "definition": "The energy of the saddle less that of the path's end.", "eV": {"r²SCAN+rVV10": 1.47, "CCSD(T) on a cluster": 1.64, "HSE06-D3(BJ)": 1.5, "rev-vdW-DF2": 1.39, "RPBE": 1.81, "ωB97M-V on a cluster": 1.54}, "agreement": "The slab's 3 methods with dispersion span 0.11 eV, or 7% of r²SCAN+rVV10's value.", "zero_point_term_to_add_eV": {"r²SCAN+rVV10": -0.09}}, {"quantity": "adsorption energy", "definition": "The energy of the adsorbed complex less that of the reactants apart. It's negative where the gas binds, before it reacts. Only places near the reacting sites were searched.", "eV": {"r²SCAN+rVV10": -0.7, "CCSD(T) on a cluster": -0.62, "HSE06-D3(BJ)": -0.63, "rev-vdW-DF2": -0.64, "RPBE": -0.3, "ωB97M-V on a cluster": -0.63}, "agreement": "The slab's 3 methods with dispersion agree on the sign, and span 0.07 eV, or 10% of r²SCAN+rVV10's value. RPBE, without dispersion, has the same sign as r²SCAN+rVV10.", "zero_point_term_to_add_eV": {"r²SCAN+rVV10": 0.08}}, {"quantity": "reaction energy", "definition": "The energy of the path's end less that of the reactants apart. It's negative where the step releases energy. The product is the minimum in which this path ends, and may not be the lowest.", "eV": {"r²SCAN+rVV10": -0.75, "CCSD(T) on a cluster": -0.6, "HSE06-D3(BJ)": -0.61, "rev-vdW-DF2": -0.69, "RPBE": -0.58, "ωB97M-V on a cluster": -0.65}, "agreement": "The slab's 3 methods with dispersion agree on the sign, and span 0.14 eV, or 19% of r²SCAN+rVV10's value. RPBE, without dispersion, has the same sign as r²SCAN+rVV10.", "zero_point_term_to_add_eV": {"r²SCAN+rVV10": 0.09}}], "rate_constants": {"about": "log₁₀ of rates in s⁻¹ over one saddle at one site, by harmonic transition-state theory. Each takes its method's energies, and r²SCAN+rVV10's quantum vibrations of the atoms that the zero-point terms cover, with those under 50 cm⁻¹ raised to that. The spread is that of the methods with dispersion. It isn't the whole error, since tunnelling, other paths, anharmonic motion and the other atoms' entropy are left out. None is given where a barrier is too low for the theory, or from a molecule that the method binds by under 3kT. They haven't been checked against measurements, and aren't rates of growth or etching.", "tables": [{"of": "From the gas over the saddle. It's for a free site and an ideal gas at 1 Torr, and holds while adsorbed molecules mostly desorb again. None is given where they would mostly fill the site.", "rates": [{"celsius": 25, "log10_per_second": {"r²SCAN+rVV10": null, "CCSD(T) on a cluster": -14.9, "HSE06-D3(BJ)": -12.4, "rev-vdW-DF2": null, "RPBE": -18.0, "ωB97M-V on a cluster": -12.5}}, {"celsius": 250, "log10_per_second": {"r²SCAN+rVV10": -4.5, "CCSD(T) on a cluster": -7.5, "HSE06-D3(BJ)": -6.2, "rev-vdW-DF2": -4.3, "RPBE": -9.3, "ωB97M-V on a cluster": -6.2}, "spread_in_decades": 3.2}, {"celsius": 600, "log10_per_second": {"r²SCAN+rVV10": -1.8, "CCSD(T) on a cluster": -3.6, "HSE06-D3(BJ)": -2.7, "rev-vdW-DF2": -1.6, "RPBE": -4.6, "ωB97M-V on a cluster": -2.8}, "spread_in_decades": 2.0}]}, {"of": "From the adsorbed complex over the saddle. The molecule can desorb instead, so this doesn't rank gases by how readily they react.", "rates": [{"celsius": 25, "log10_per_second": {"r²SCAN+rVV10": -10.7, "CCSD(T) on a cluster": -14.6, "HSE06-D3(BJ)": -12.3, "rev-vdW-DF2": -9.2, "RPBE": -12.3, "ωB97M-V on a cluster": -12.4}, "spread_in_decades": 5.4}, {"celsius": 250, "log10_per_second": {"r²SCAN+rVV10": -0.9, "CCSD(T) on a cluster": -3.2, "HSE06-D3(BJ)": -1.9, "rev-vdW-DF2": -0.1, "RPBE": -1.8, "ωB97M-V on a cluster": -1.9}, "spread_in_decades": 3.1}, {"celsius": 600, "log10_per_second": {"r²SCAN+rVV10": 4.3, "CCSD(T) on a cluster": 2.9, "HSE06-D3(BJ)": 3.7, "rev-vdW-DF2": 4.8, "RPBE": null, "ωB97M-V on a cluster": 3.7}, "spread_in_decades": 1.9}]}, {"of": "Backwards from the path's end over the saddle.", "rates": [{"celsius": 25, "log10_per_second": {"r²SCAN+rVV10": -11.2, "CCSD(T) on a cluster": -14.1, "HSE06-D3(BJ)": -11.7, "rev-vdW-DF2": -9.8, "RPBE": -16.8, "ωB97M-V on a cluster": -12.4}, "spread_in_decades": 4.3}, {"celsius": 250, "log10_per_second": {"r²SCAN+rVV10": -1.2, "CCSD(T) on a cluster": -2.8, "HSE06-D3(BJ)": -1.5, "rev-vdW-DF2": -0.4, "RPBE": -4.4, "ωB97M-V on a cluster": -1.9}, "spread_in_decades": 2.4}, {"celsius": 600, "log10_per_second": {"r²SCAN+rVV10": 4.1, "CCSD(T) on a cluster": 3.1, "HSE06-D3(BJ)": 3.9, "rev-vdW-DF2": 4.6, "RPBE": 2.2, "ωB97M-V on a cluster": 3.7}, "spread_in_decades": 1.5}]}]}, "notes": ["A separate search over sites and conformers found no product of this equation alone that lies more than 0.05 eV below this path's."], "states": {"about": "All of these are r²SCAN+rVV10's, unless a key names another method. An atom's number is its place in the cell, and a bonded neighbour is any atom within about 1.3 times the sum of the covalent radii, which at a saddle can be a mere contact. Energies count from the surface before the step, with any arriving gas far away. An imaginary wavenumber is from DFT's curvature along a direction that the optimiser's model gave, so its size is roughly a lower limit. Stiff vibrations are the harmonic ones above 1300 cm⁻¹, of the atoms around the reacting bonds alone. A slab's gap and edges are those of the whole thin slab at its k-points, surface states and underside included, so they aren't the material's own. Where a molecule has no bound empty level, its LUMO is a state of its box. The dipole is the whole cell's, and is positive where its positive end is on top. Bader's charges are from VASP's smooth valence density, in basins that critic2 found, and in tests lay up to 0.23 e from those of our DFT code (about 6% of Si's, and 10% of H's). ", "in_order": [{"state": "the surface before the step", "is": "a minimum", "lengths_Å": {"Si74–O77": 1.61}, "bonded_neighbours_Å": {"Si74": "O78 1.60, O77 1.61, Cl100 2.02, Cl101 2.04", "O77": "Si74 1.61, Si69 1.62"}, "bader_charges_e": {"Si74": 3.11, "O77": -1.62}, "gap_eV": {"r²SCAN+rVV10": 6.35, "HSE06-D3(BJ)": 7.42}, "band_edges_from_the_vacuum_eV": {"r²SCAN+rVV10": {"highest_filled": -7.97, "lowest_empty": -1.63}, "HSE06-D3(BJ)": {"highest_filled": -8.91, "lowest_empty": -1.5}}, "dipole_e_Å": -0.27, "angles_deg": {"Si74–O77–Si69": 140}}, {"state": "the arriving gas", "is": "a molecule of HF", "lengths_Å": {"F103–H104": 0.92}, "stiff_vibrations_per_cm": [4055], "bonded_neighbours_Å": {"F103": "H104 0.92", "H104": "F103 0.92"}, "bader_charges_e": {"F103": -0.77, "H104": 0.77}, "homo_lumo_gap_eV": {"r²SCAN+rVV10": 9.72, "HSE06-D3(BJ)": 10.73}}, {"state": "the adsorbed complex", "is": "a minimum off the path, the lowest that was found with the gas whole, which may lie at another site", "energy_eV": -0.7, "lengths_Å": {"F103–H104": 0.96, "H104–O92": 1.56, "F103–H99": 1.73}, "stiff_vibrations_per_cm": [3207], "bonded_neighbours_Å": {"O92": "H93 0.96, Si71 1.65", "H99": "O98 0.97", "F103": "H104 0.96", "H104": "F103 0.96"}, "bader_charges_e": {"O92": -1.47, "H99": 0.7, "F103": -0.83, "H104": 0.79, "sum over the atoms from the gas": -0.04}, "gap_eV": {"r²SCAN+rVV10": 6.35, "HSE06-D3(BJ)": 7.45}, "dipole_e_Å": -0.37}, {"state": "the path's start", "is": "a minimum", "energy_eV": -0.37, "lengths_Å": {"Si74–F103": 4.23, "O77–H104": 3.31, "F103–H104": 0.94, "Si74–O77": 1.62}}, {"state": "the saddle", "is": "a saddle", "energy_eV": 0.73, "lengths_Å": {"Si74–F103": 1.94, "O77–H104": 1.24, "F103–H104": 1.13, "Si74–O77": 1.75}, "angles_deg": {"H104–F103–Si74": 77, "O77–Si74–F103": 71, "F103–H104–O77": 130, "Si74–O77–H104": 83}, "imaginary_wavenumber_per_cm": 667, "stiff_vibrations_per_cm": [1924], "bonded_neighbours_Å": {"Si74": "O78 1.64, O77 1.75, F103 1.94, Cl100 2.02, Cl101 2.09", "O77": "H104 1.24, Si69 1.66, Si74 1.75", "F103": "H104 1.13, Si74 1.94", "H104": "F103 1.13, O77 1.24"}, "bader_charges_e": {"Si74": 3.09, "O77": -1.56, "F103": -0.79, "H104": 0.71, "sum over the atoms from the gas": -0.08}, "gap_eV": {"r²SCAN+rVV10": 6.31, "HSE06-D3(BJ)": 7.4}, "dipole_e_Å": -0.3}, {"state": "the path's end", "is": "a minimum", "energy_eV": -0.75, "lengths_Å": {"Si74–F103": 1.58, "O77–H104": 0.97, "F103–H104": 3.02, "Si74–O77": 3.15}, "stiff_vibrations_per_cm": [3567], "bonded_neighbours_Å": {"Si74": "F103 1.58, O78 1.60, Cl100 2.00, Cl101 2.04", "O77": "H104 0.97, Si69 1.61", "F103": "Si74 1.58", "H104": "O77 0.97"}, "bader_charges_e": {"Si74": 3.11, "O77": -1.5, "F103": -0.84, "H104": 0.69, "sum over the atoms from the gas": -0.15}, "gap_eV": {"r²SCAN+rVV10": 6.42, "HSE06-D3(BJ)": 7.49}, "dipole_e_Å": -0.14}]}, "structures": {"about": "Positions in Å of the reacting groups and the atoms that hold them, with the vacuum along +z. The minima and saddles are r²SCAN+rVV10's. The slab is periodic in its plane, so two bonded atoms may be printed a cell apart.", "the path's start": "Si69 6.32 -1.02 14.38; Si74 8.04 0.42 16.28; O77 6.93 0.29 15.11; O78 9.51 0.33 15.65; Cl100 7.82 -1.04 17.66; Cl101 7.81 2.19 17.24; F103 5.29 3.49 15.33; H104 5.62 3.27 14.48", "the saddle": "Si69 6.33 -0.98 14.38; Si74 8.09 0.83 16.19; O77 6.83 0.47 15.02; O78 9.22 -0.04 15.37; Cl100 7.61 -0.22 17.86; Cl101 9.35 2.40 16.76; F103 6.67 2.15 16.35; H104 6.29 1.46 15.54", "the path's end": "Si69 6.29 -0.81 14.39; Si74 9.09 0.97 16.99; O77 6.73 0.64 14.94; O78 9.62 0.27 15.66; Cl100 7.85 -0.23 18.02; Cl101 10.69 1.47 18.15; F103 8.36 2.34 16.69; H104 6.59 1.45 14.41"}, "run_times": ["search for the lowest product with the learned potential PET-MAD and D3(BJ), 2 runs (102 to 104 atoms): 629 to 682 s each on 16 vCPUs (AMD EPYC).", "relaxations with the learned potential PET-MAD and D3(BJ) (102 atoms): 252 s on 8 vCPUs (AMD EPYC).", "search for the step's paths with the learned potential PET-MAD and D3(BJ) (104 atoms): 3,391 s on 16 vCPUs (AMD EPYC).", "starts for a second search with the learned potential PET-MAD and D3(BJ) (104 atoms): 532 s on 8 vCPUs (AMD EPYC).", "searches for saddles and their ends with a learned potential, and not DFT (104 atoms): 57 s on one shared H100.", "single points on a second search's paths with the learned potential PET-MAD and D3(BJ) (104 atoms): 51 s on 4 vCPUs (AMD EPYC).", "first guesses at the step's saddles with the learned potential PET-MAD and D3(BJ) (104 atoms): 338 s on 16 vCPUs (Intel Xeon).", "relaxations with a learned potential, and not DFT (104 atoms): 54 s on one shared H100.", "checks of the proposed structures with the learned potential PET-MAD and D3(BJ) (104 atoms): 18 s on 8 vCPUs (AMD EPYC).", "single points of a molecule or a capped cluster in HSE06-D3(BJ), ωB97M-V, r²SCAN+rVV10, in a triple-zeta basis, in PySCF, 5 runs (2 to 12 atoms): 10 to 77 s each on 8 vCPUs (AMD EPYC).", "CCSD(T) of a molecule or a capped cluster in a triple-zeta basis, with MP2 in a quadruple-zeta one, in PySCF, 2 runs (2 to 10 atoms): 10 to 105 s each on 8 vCPUs (AMD EPYC).", "CCSD(T) of a molecule or a capped cluster in a triple-zeta basis, with MP2 in a quadruple-zeta one, in PySCF, 3 runs (12 atoms): 188 to 332 s each on 16 vCPUs (AMD EPYC)."]}